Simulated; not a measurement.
{"formula": "TaNiRhCu", "space_group": "I-4m2", "property": "electric field gradients and quadrupole couplings", "method": {"name": "r²SCAN", "program": "our DFT code", "known_error": "In our tests on 74 crystals, 83 quadrupole couplings of various elements lay typically 10% from the measured ones, and within 25% four times in five, though small ones can be far off."}, "notes": ["The gradients are for atoms at rest. Vzz is the tensor's principal value of largest size. A coupling is the size of eQVzz/h, for the isotope's tabulated quadrupole moment Q (Stone, IAEA, INDC(NDS)-0833, 2021).", "Spin–orbit coupling is left out, which can move the gradients at and beside Ta. In our tests it moved some heavy elements' by next to nothing, and Bi's in Bi₂Se₃ by over half.", "The gradient at Ni is less sure than the known error says. In our repeats of gradients over 0.3 × 10²¹ V/m² that passed our other checks, our DFT code's and VASP's sizes differed by over a quarter at 17 of 48 sites of Ni and 12 of 44 of Ir, against 4% of all others."], "caution": "Some of these results are doubtful; see the notes after them.", "structure": {"cell": {"a": 3.812, "c": 7.296}, "sites": [["Ta", "2a", 0, 0, 0], ["Ni", "2c", 0, 0.5, 0.25], ["Rh", "2d", 0, 0.5, 0.75], ["Cu", "2b", 0, 0, 0.5]], "relaxed_in": "r²SCAN", "starting_structure": "a calculated one from the Alexandria database"}, "values": {"sites": {"Ta": {"Vzz_1e21_V_per_m2": -4.57, "asymmetry": 0.0, "isotope": "181Ta", "quadrupole_coupling_size_MHz": 350, "highest_NQR_line_MHz": 75.0}, "Ni": {"Vzz_1e21_V_per_m2": 0.85, "asymmetry": 0.0, "isotope": "61Ni", "quadrupole_coupling_size_MHz": 3.32, "highest_NQR_line_MHz": 1.66}, "Rh": {"Vzz_1e21_V_per_m2": 0.63, "asymmetry": 0.0}, "Cu": {"Vzz_1e21_V_per_m2": -3.35, "asymmetry": 0.0, "Vzz_axis": "along c", "isotope": "63Cu", "quadrupole_coupling_size_MHz": 17.8, "highest_NQR_line_MHz": 8.92}}}, "ground_state": {"method": "r²SCAN", "program": "our DFT code", "energy_above_hull_meV_per_atom": 4, "magnetic_order": "none"}, "notes_on_the_results": {"notes": ["By Löwdin's projections, Cu's d orbitals hold 9.66 electrons, and dxy + dx²−y² − (dxz + dyz)/2 − dz² is −0.05, with z along the axis of Vzz. These counts move charge from anions to cations, so they compare only between sites with like neighbours, and to about 0.03 electron. A positive imbalance makes Vzz more positive, but uneven p orbitals, which aren't counted, often outweigh it.", "At Ta, Ni and Rh, a coarser mesh of k-points may change the gradient by up to a quarter, or by 0.04 × 10²¹ V/m² where it is small."]}, "run_times": {"this_property": ["Our DFT code, r²SCAN single point with electric field gradients (4 atoms, 21,296 k-points): 39 s on 16 vCPUs (AMD EPYC).", "Our DFT code, r²SCAN single point with electric field gradients (4 atoms, 7,776 k-points): 54 s on 4 vCPUs (AMD EPYC).", "Our DFT code, r²SCAN single point (4 atoms, 3,888 k-points): 42 s on 4 vCPUs (AMD EPYC).", "Together these used 17 vCPU-minutes."]}}